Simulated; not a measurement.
{"series": "A metal's adatom takes a ligand from the terrace and desorbs (the metal and its face: Al on RuAl(110); the element that it takes: Br; its other ligands, which are O atoms: 0; the atoms of that element on the cell's terrace: 1)", "what_changes": "the atoms of that element that it already has", "about": "These values are gathered from the members' own records, and the series may have further members that aren't given here. A pair of members is compared in the methods that have both. The methods disagree on it if two put it in opposite orders, each by more than any stated margin, and it's otherwise too close to tell if one is within that margin. Signs are counted likewise. A percentage is null where the mean size is within the margin. Agreement between methods doesn't show that they're right.", "quantities": [{"quantity": "the barrier to the ligand's uptake, from the lowest earlier minimum, in eV", "methods_and_checks": ["Plane-wave PAW DFT on slabs in the DFT code, with no zero-point terms. A learned potential proposed the structures, r²SCAN+rVV10 converged them, and any other method is a single point on those. This sort of step hasn't been checked against measurements. In a related check of 14 measured bonds of H, O, Cl and I atoms to metals, r²SCAN+rVV10 overbound by a mean 12% (28% in the four with a halogen), where RPBE erred by 5%. RPBE has no dispersion term, so can put a state that dispersion binds, as it does a large adsorbed molecule, far too high. The methods' agreement is therefore also counted without it. Each member's path starts from just one arrangement. So a difference of several tenths of an eV, or as much as a barrier itself, may only reflect the side from which the ligand comes, or a missed path."], "members": [{"member": "0", "note": "Its own record lists a doubt.", "r²SCAN+rVV10": 0.55, "rev-vdW-DF2": 0.52, "RPBE": 0.34}, {"member": "1", "note": "Its own record lists a doubt. The barrier's saddle is that of the approach across the terrace, with the new bond's atoms still 4.3 Å apart.", "r²SCAN+rVV10": 0.44, "rev-vdW-DF2": 0.44, "RPBE": 0.4}, {"member": "2", "note": "No path was found."}], "agreement": {"margin": 0.03, "all methods but RPBE": {"on_each_member's_sign": {"agree": 2, "disagree": 0}, "on_each_pair's_order": {"agree": 1, "disagree": 0}}, "all methods": {"on_each_member's_sign": {"agree": 2, "disagree": 0}, "on_each_pair's_order": {"agree": 0, "disagree": 1}}, "rev-vdW-DF2 against r²SCAN+rVV10": {"on_each_member's_sign": {"agree": 2, "disagree": 0}, "on_each_pair's_order": {"agree": 1, "disagree": 0}, "mean_difference": -0.015, "mean_absolute_difference_as_percent_of_the_mean_size": 3.0, "mean_absolute_difference_in_changes_between_members_as_percent_of_their_mean_size": 27.3}, "RPBE against r²SCAN+rVV10": {"on_each_member's_sign": {"agree": 2, "disagree": 0}, "on_each_pair's_order": {"agree": 0, "disagree": 1}, "mean_difference": -0.125, "mean_absolute_difference_as_percent_of_the_mean_size": 25.3, "mean_absolute_difference_in_changes_between_members_as_percent_of_their_mean_size": 154.5}}}, {"quantity": "the reaction energy of the ligand's uptake, to the lowest adsorbed product found, in eV", "methods_and_checks": ["Plane-wave PAW DFT on slabs in the DFT code, with no zero-point terms. A learned potential proposed the structures, r²SCAN+rVV10 converged them, and any other method is a single point on those. This sort of step hasn't been checked against measurements. In a related check of 14 measured bonds of H, O, Cl and I atoms to metals, r²SCAN+rVV10 overbound by a mean 12% (28% in the four with a halogen), where RPBE erred by 5%. RPBE has no dispersion term, so can put a state that dispersion binds, as it does a large adsorbed molecule, far too high. The methods' agreement is therefore also counted without it."], "members": [{"member": "0", "note": "Its own record lists a doubt.", "r²SCAN+rVV10": 0.01, "rev-vdW-DF2": 0.06, "RPBE": -0.36}, {"member": "1", "note": "Its own record lists a doubt.", "r²SCAN+rVV10": 0.41, "rev-vdW-DF2": 0.44, "RPBE": 0.32}, {"member": "2", "note": "Its own record lists a doubt.", "r²SCAN+rVV10": 0.05, "rev-vdW-DF2": 0.11, "RPBE": 0.19}], "agreement": {"margin": 0.03, "all methods but RPBE": {"on_each_member's_sign": {"agree": 2, "disagree": 0, "too_close_to_tell": 1}, "on_each_pair's_order": {"agree": 3, "disagree": 0}}, "all methods": {"on_each_member's_sign": {"agree": 2, "disagree": 1}, "on_each_pair's_order": {"agree": 3, "disagree": 0}}, "rev-vdW-DF2 against r²SCAN+rVV10": {"on_each_member's_sign": {"agree": 2, "disagree": 0, "too_close_to_tell": 1}, "on_each_pair's_order": {"agree": 3, "disagree": 0}, "mean_difference": 0.0467, "mean_absolute_difference_as_percent_of_the_mean_size": 29.8, "mean_absolute_difference_in_changes_between_members_as_percent_of_their_mean_size": 7.5}, "RPBE against r²SCAN+rVV10": {"on_each_member's_sign": {"agree": 2, "disagree": 0, "too_close_to_tell": 1}, "on_each_pair's_order": {"agree": 3, "disagree": 0}, "mean_difference": -0.107, "mean_absolute_difference_as_percent_of_the_mean_size": 127.7, "mean_absolute_difference_in_changes_between_members_as_percent_of_their_mean_size": 127.5}}}, {"quantity": "the desorption energy of the lowest adsorbed product found, in eV", "methods_and_checks": ["Plane-wave PAW DFT on slabs in the DFT code, with no zero-point terms. A learned potential proposed the structures, r²SCAN+rVV10 converged them, and any other method is a single point on those. This sort of step hasn't been checked against measurements. In a related check of 14 measured bonds of H, O, Cl and I atoms to metals, r²SCAN+rVV10 overbound by a mean 12% (28% in the four with a halogen), where RPBE erred by 5%. RPBE has no dispersion term, so can put a state that dispersion binds, as it does a large adsorbed molecule, far too high. The methods' agreement is therefore also counted without it."], "members": [{"member": "0", "note": "Its own record lists a doubt.", "r²SCAN+rVV10": 3.51, "rev-vdW-DF2": 3.02, "RPBE": 2.6}, {"member": "1", "note": "Its own record lists a doubt.", "r²SCAN+rVV10": 3.83, "rev-vdW-DF2": 3.53, "RPBE": 2.72}, {"member": "2", "note": "Its own record lists a doubt.", "r²SCAN+rVV10": 3.17, "rev-vdW-DF2": 2.82, "RPBE": 1.49}], "agreement": {"margin": 0.03, "all methods but RPBE": {"on_each_member's_sign": {"agree": 3, "disagree": 0}, "on_each_pair's_order": {"agree": 3, "disagree": 0}}, "all methods": {"on_each_member's_sign": {"agree": 3, "disagree": 0}, "on_each_pair's_order": {"agree": 3, "disagree": 0}}, "rev-vdW-DF2 against r²SCAN+rVV10": {"on_each_member's_sign": {"agree": 3, "disagree": 0}, "on_each_pair's_order": {"agree": 3, "disagree": 0}, "mean_difference": -0.38, "mean_absolute_difference_as_percent_of_the_mean_size": 10.8, "mean_absolute_difference_in_changes_between_members_as_percent_of_their_mean_size": 28.8}, "RPBE against r²SCAN+rVV10": {"on_each_member's_sign": {"agree": 3, "disagree": 0}, "on_each_pair's_order": {"agree": 3, "disagree": 0}, "mean_difference": -1.23, "mean_absolute_difference_as_percent_of_the_mean_size": 35.2, "mean_absolute_difference_in_changes_between_members_as_percent_of_their_mean_size": 116.7}}}, {"quantity": "the reaction energy, to the product in the gas, in eV", "methods_and_checks": ["Plane-wave PAW DFT on slabs in the DFT code, with no zero-point terms. A learned potential proposed the structures, r²SCAN+rVV10 converged them, and any other method is a single point on those. This sort of step hasn't been checked against measurements. In a related check of 14 measured bonds of H, O, Cl and I atoms to metals, r²SCAN+rVV10 overbound by a mean 12% (28% in the four with a halogen), where RPBE erred by 5%. RPBE has no dispersion term, so can put a state that dispersion binds, as it does a large adsorbed molecule, far too high. The methods' agreement is therefore also counted without it."], "members": [{"member": "0", "note": "Its own record lists a doubt.", "r²SCAN+rVV10": 3.52, "rev-vdW-DF2": 3.07, "RPBE": 2.24}, {"member": "1", "note": "Its own record lists a doubt.", "r²SCAN+rVV10": 4.24, "rev-vdW-DF2": 3.97, "RPBE": 3.04}, {"member": "2", "note": "Its own record lists a doubt.", "r²SCAN+rVV10": 3.21, "rev-vdW-DF2": 2.93, "RPBE": 1.68}], "agreement": {"margin": 0.03, "all methods but RPBE": {"on_each_member's_sign": {"agree": 3, "disagree": 0}, "on_each_pair's_order": {"agree": 3, "disagree": 0}}, "all methods": {"on_each_member's_sign": {"agree": 3, "disagree": 0}, "on_each_pair's_order": {"agree": 3, "disagree": 0}}, "rev-vdW-DF2 against r²SCAN+rVV10": {"on_each_member's_sign": {"agree": 3, "disagree": 0}, "on_each_pair's_order": {"agree": 3, "disagree": 0}, "mean_difference": -0.333, "mean_absolute_difference_as_percent_of_the_mean_size": 9.1, "mean_absolute_difference_in_changes_between_members_as_percent_of_their_mean_size": 17.5}, "RPBE against r²SCAN+rVV10": {"on_each_member's_sign": {"agree": 3, "disagree": 0}, "on_each_pair's_order": {"agree": 3, "disagree": 0}, "mean_difference": -1.34, "mean_absolute_difference_as_percent_of_the_mean_size": 36.6, "mean_absolute_difference_in_changes_between_members_as_percent_of_their_mean_size": 32.0}}}]}